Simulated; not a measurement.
{"material": "PtCu3", "structure_type": "space group Pm-3m", "space_group": "Pm-3m (221)", "method": "Plane-wave PAW DFT, on a perfect, fully ordered crystal. r²SCAN, PBEsol and RPBE each relaxed it at 0 K within its space group, and searched its primitive cell for a lower electronic or magnetic state. Each keeps its own lattice. The main method is r²SCAN, whose lattice and moments any further method takes, with no such search. Spin–orbit coupling is left out unless it's named. The linearised Boltzmann equation was solved with harmonic phonons and their couplings from density-functional perturbation theory. It leaves out thermal expansion, anharmonicity, defects, and scattering by other electrons or by spins. A mean resistivity is that of the mean conductivity. A mean free path is the Fermi surface's ρλ over the resistivity, unless it's weighted by the current.", "lab_check": "This method missed its lab check. At room temperature the main method differed from the measured phonon-limited resistivities of 10 compounds by a factor of 1.6 on average (7 too low). Studies of one compound can differ by 70%. It differed from 16 less certain values, most of which include defects' resistance, by a factor of 1.9 on average (15 too low).", "conventional_cell_by_method": {"r²SCAN": {"a_A": 3.6837}, "PBEsol": {"a_A": 3.6669}, "RPBE": {"a_A": 3.7635}}, "primitive_cell_in_r²SCAN": {"vectors_A": [[3.6837, 0.0, 0.0], [0.0, 3.6837, 0.0], [0.0, 0.0, 3.6837]], "fractional_sites": [["Pt", 0.0, 0.0, 0.0], ["Cu", 0.0, 0.5, 0.5], ["Cu", 0.5, 0.0, 0.5], ["Cu", 0.5, 0.5, 0.0]]}, "by_method": {"r²SCAN": {"resistivity_uohm_cm": {"295 K": 3.14, "373 K": 4.01, "673 K": 7.25}, "at_295_K": {"mean_free_path_nm": 28.0, "current_weighted_mean_free_path_nm": 30.9}, "on_the_0_K_Fermi_surface": {"electron_phonon_coupling": 0.128, "transport_coupling": 0.136, "log_mean_phonon_meV": 15.1, "squared_plasma_energy_eV2": 46.4}}, "PBEsol": {"resistivity_uohm_cm": {"295 K": 3.33, "373 K": 4.25, "673 K": 7.63}, "at_295_K": {"mean_free_path_nm": 25.8, "current_weighted_mean_free_path_nm": 29.3}, "on_the_0_K_Fermi_surface": {"electron_phonon_coupling": 0.131, "transport_coupling": 0.146, "log_mean_phonon_meV": 14.9, "squared_plasma_energy_eV2": 43.8}}, "RPBE": {"resistivity_uohm_cm": {"295 K": 3.56, "373 K": 4.51, "673 K": 8.1}, "at_295_K": {"mean_free_path_nm": 25.7, "current_weighted_mean_free_path_nm": 28.5}, "on_the_0_K_Fermi_surface": {"electron_phonon_coupling": 0.129, "transport_coupling": 0.135, "log_mean_phonon_meV": 14.3, "squared_plasma_energy_eV2": 40.9}}, "r²SCAN with spin–orbit coupling": {"resistivity_uohm_cm": {"295 K": 4.05, "373 K": 5.08, "673 K": 8.82}, "at_295_K": {"mean_free_path_nm": 21.9, "current_weighted_mean_free_path_nm": 25.4}, "on_the_0_K_Fermi_surface": {"electron_phonon_coupling": 0.192, "transport_coupling": 0.204, "log_mean_phonon_meV": 14.0, "squared_plasma_energy_eV2": 42.1}}}, "mean_resistivity_at_295_K": {"range_across_methods_as_percent_of_their_mean": 26.0, "over_copper's_in_the_same_functional": {"r²SCAN": 1.89, "PBEsol": 2.06, "RPBE": 1.91, "r²SCAN with spin–orbit coupling": 2.45}}, "convergence_in_r²SCAN_at_295_K": {"meshes": {"electrons": [16, 16, 16], "phonons": [4, 4, 4], "scattering": [16, 16, 16]}, "compared_with": "only a scattering mesh of half the divisions", "largest_change_of_the_resistivity_along_an_axis_percent": -0.2}, "run_times": ["r²SCAN relaxation of the crystal, with a search for lower electronic states, in the DFT code (4 atoms): 50 s on 32 vCPUs (Intel Xeon).", "PBEsol relaxation of the crystal, with a search for lower electronic states, in the DFT code (4 atoms): 12 s on 32 vCPUs (AMD EPYC).", "RPBE relaxation of the crystal, with a search for lower electronic states, in the DFT code (4 atoms): 24 s on 32 vCPUs (AMD EPYC 9755).", "r²SCAN phonons and phonon-limited resistivity, in the DFT code, 2 runs (4 atoms): 42 to 47 s each on one H100.", "PBEsol phonons and phonon-limited resistivity, in the DFT code, 2 runs (4 atoms): 34 to 36 s each on one H100.", "RPBE phonons and phonon-limited resistivity, in the DFT code, 2 runs (4 atoms): 33 to 44 s each on one H100.", "r²SCAN with spin–orbit coupling phonons and phonon-limited resistivity, in the DFT code, 2 runs (4 atoms): 95 to 129 s each on one H100."]}